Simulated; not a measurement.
{"formula": "Pt3Zn5", "space_group": "Cmmm", "property": "electric field gradients and quadrupole couplings", "method": {"name": "r²SCAN", "program": "dft", "known_error": "These runs use's own PAW data, which differ from the ground state's."}, "notes": ["The gradients are for atoms at rest. Vzz is the tensor's principal value of largest size. A coupling is the size of eQVzz/h, for the isotope's tabulated quadrupole moment Q (Stone, IAEA, INDC(NDS)-0833, 2021). A site's number counts its element's sites in the structure's order.", "Spin–orbit coupling is left out, which can move the gradients at and beside Pt. In our tests it moved some heavy elements' by next to nothing, and Bi's in Bi₂Se₃ by over half."], "caution": "Some of these results are doubtful; see the notes after them.", "values": {"sites": {"Pt1": {"Vzz_1e21_V_per_m2": -1.67, "asymmetry": 0.35, "Vzz_axis": "along a"}, "Pt2": {"Vzz_1e21_V_per_m2": 10.2, "asymmetry": 0.15, "Vzz_axis": "along b"}, "Zn1": {"Vzz_1e21_V_per_m2": 9.0, "asymmetry": 0.67, "isotope": "67Zn", "quadrupole_coupling_size_MHz": 26.5, "highest_NQR_line_MHz": 7.42}, "Zn2": {"Vzz_1e21_V_per_m2": -5.56, "asymmetry": 0.7, "isotope": "67Zn", "quadrupole_coupling_size_MHz": 16.4, "highest_NQR_line_MHz": 4.56}, "Zn3": {"Vzz_1e21_V_per_m2": -2.6, "asymmetry": 0.03, "isotope": "67Zn", "quadrupole_coupling_size_MHz": 7.66, "highest_NQR_line_MHz": 2.3}}}, "structure": {"cell": {"a": 7.336, "b": 7.667, "c": 4.023}, "sites": [["Pt", "2a", 0, 0, 0], ["Pt", "4h", 0.2853, 0, 0.5], ["Zn", "2b", 0.5, 0, 0], ["Zn", "4e", 0.25, 0.25, 0], ["Zn", "4j", 0, 0.22, 0.5]], "relaxed_in": "r²SCAN", "starting_structure": "a calculated one from the Alexandria database"}, "ground_state": {"method": "r²SCAN", "program": "dft", "energy_above_hull_meV_per_atom": 29, "magnetic_order": "none"}, "notes_on_the_results": {"notes": ["At Pt1, a coarser mesh of k-points changes the gradient by 7%.", "By Löwdin's projections in the DFT code, Pt1's d orbitals hold 9.32 electrons, and dxy + dx²−y² − (dxz + dyz)/2 − dz² is +0.01, with z along the axis of Vzz; Pt2's d orbitals hold 9.35 electrons, and dxy + dx²−y² − (dxz + dyz)/2 − dz² is −0.04, with z along the axis of Vzz. These counts move charge from anions to cations, so they compare only between sites with like neighbours, and to about 0.03 electron. A positive imbalance makes Vzz more positive, but uneven p orbitals, which aren't counted, often outweigh it.", "The gradient at Pt1 and Pt2 is what is left of large parts that cancel.", "At Zn1, Zn2 and Zn3, a coarser mesh of k-points may change the gradient by up to a quarter, or by 0.04 × 10²¹ V/m² where it is small.", "We haven't compared a gradient at Pt1 and Pt2 with measurement, so the known error doesn't cover it."]}, "run_times": {"this_property": ["r²SCAN single point with electric field gradients (8 atoms, 3,388 k-points): 2.0 min on 4 vCPUs (Intel Xeon).", "r²SCAN single point with electric field gradients on a coarser k-mesh as a check (8 atoms, 1,584 k-points): 61 s on 4 vCPUs (Intel Xeon).", "r²SCAN single point (8 atoms, 800 k-points): 33 s on 4 vCPUs (AMD EPYC).", "Together these used 14 vCPU-minutes."]}}